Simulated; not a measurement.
{"formula": "Mg4Au3", "space_group": "R-3m", "property": "plasma frequency and Fermi velocity", "method": {"name": "r²SCAN", "program": "The DFT code and BoltzTraP2 26.3.1", "known_error": "In our tests on 28 metals, its plasma frequencies missed the measured ones by 13% in the median and were mostly too high, most of all in the magnets Fe and FeSn, at 1.7 and 2.6 times the measured."}, "notes": ["BoltzTraP2 interpolated the bands from 396 irreducible k-points. The sums over the Fermi surface are at 300 K, without spin–orbit coupling. The plasma frequency is Drude's, unscreened. All electrons are taken to have one mean free path λ, which isn't calculated. Correlations that make electrons heavier are left out."], "structure": {"cell": {"a": 4.584, "c": 22.065}, "sites": [["Mg", "6c", 0, 0, 0.1273], ["Mg", "6c", 0, 0, 0.3781], ["Au", "3a", 0, 0, 0], ["Au", "6c", 0, 0, 0.2505]], "relaxed_in": "r²SCAN", "starting_structure": "a calculated one from the Alexandria database"}, "values": {"plasma_frequency_eV": 5.65, "rms_fermi_velocity_1e5_m_per_s": 9.64, "resistivity_times_mean_free_path_1e-16_ohm_m2": 15.8, "lowest_plasma_frequency_eV": 4.36, "highest_plasma_frequency_eV": 6.2, "resistivity_times_mean_free_path_along_best_axis_1e-16_ohm_m2": 13.5, "resistivity_times_mean_free_path_along_worst_axis_1e-16_ohm_m2": 23.9}, "ground_state": {"method": "r²SCAN", "program": "dft", "energy_above_hull_meV_per_atom": 4, "magnetic_order": "none"}, "notes_on_the_results": {"notes": ["The plasma frequency is 6.20 eV in the ab plane and 4.36 along c, with a root mean square of 5.65. On their own k-mesh, these sums have 0.25 states per eV and atom at the Fermi level.", "The resistivity times λ is 13.5 × 10⁻¹⁶ Ω m² in the ab plane and 23.9 along c, with a harmonic mean of 15.8."]}, "run_times": {"this_property": ["r²SCAN single point with band energies, 2 runs (7 atoms, 392 k-points): 13 s (bands at 58 k-points) and 19 s (bands at 168 k-points) on 4 vCPUs (AMD EPYC).", "r²SCAN single point with band energies, 3 runs (7 atoms, 392 k-points): from 10 s (bands at 396 k-points) to 11 s (bands at 320 k-points) on 16 vCPUs (AMD EPYC), summing to 31 s.", "BoltzTraP2, band interpolation and Boltzmann transport, 3 runs (7 atoms): from 10 s (4 bands, 58 irreducible k-points) to 14 s (5 bands, 168 irreducible k-points) on 4 vCPUs (AMD EPYC), summing to 35 s.", "Together these used 13 vCPU-minutes."]}}